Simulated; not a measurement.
{"formula": "Ag6W3O8(TeO3)4", "space_group": "C2/c", "property": "point defect", "of": {"defect": "Te on W's site", "site": ["W", "8f", 0.1648, 0.3074, 0.344]}, "method": {"name": "r²SCAN supercell at one k-point, searched from several starting structures in PBEsol, relaxed in VASP, given its energies by single points in our DFT code, corrected for its size, and set against HSE06's band edges", "program": "VASP 6.6.1 for the supercells' structures, with our DFT code for their energies, our DFT code for the band edges and the permittivity, and pydefect 0.10.1 for the correction", "known_error": "This sort of defect wasn't checked systematically, but donors' levels deeper than 0.1 eV were 0.4 eV from measured ones on average, and anion vacancies' 0.6 eV; formation energies were 0.5 eV off for Schottky and Frenkel pairs, nearly all in halides, and a like calculation of neutral oxygen vacancies was 0.8 eV off. All those tests but the oxygen vacancies' had VASP's energies for the supercells, and not our DFT code's. The cells weren't relaxed again in our DFT code, which would usually change the energies only slightly. A capture's relaxation and emission peak are more sensitive to that."}, "notes": ["An electron that might trap itself beside it wasn't sought. Only the nearest neighbours are listed, so longer bonds may be left out. In such a compound of W, HSE06's gap may be too wide as well as too narrow, and the levels' depths err with it. The edges' error also passes into the formation energies of charged states, and of those with a shallow or localised carrier.", "The remaining notes are on the crystal's structure and ground state.", "r²SCAN puts Cu's and Ag's filled d levels too high, so such a compound's gap is typically 0.8 to 1.5 eV too narrow, and can close.", "With spin–orbit coupling a gap in r²SCAN is usually too narrow, so it needn't be nearer the real one than the gap without."], "caution": "Some of these results are doubtful; see the notes after them.", "structure": {"cell": {"a": 29.822, "b": 6.733, "c": 9.532, "beta": 91.77}, "sites": [["Ag", "8f", 0.0289, 0.1014, 0.4054], ["Ag", "8f", 0.1062, 0.15, 0.7025], ["Ag", "8f", 0.1846, 0.1819, 0.9814], ["W", "4e", 0, 0.5645, 0.25], ["W", "8f", 0.1648, 0.3074, 0.344], ["Te", "8f", 0.08, 0.3584, 0.037], ["Te", "8f", 0.2293, 0.3687, 0.6455], ["O", "8f", 0.0296, 0.3053, 0.1482], ["O", "8f", 0.0329, 0.2726, 0.6518], ["O", "8f", 0.0463, 0.4968, 0.8893], ["O", "8f", 0.0828, 0.1156, 0.9465], ["O", "8f", 0.1248, 0.1861, 0.2304], ["O", "8f", 0.1473, 0.4392, 0.8369], ["O", "8f", 0.1499, 0.2374, 0.5163], ["O", "8f", 0.2075, 0.367, 0.1743], ["O", "8f", 0.2091, 0.0567, 0.336], ["O", "8f", 0.2278, 0.4119, 0.4474]], "relaxed_in": "r²SCAN", "starting_structure": "a measured one from the Crystallography Open Database"}, "values": {"host_band_gap_eV": 3.89, "stable_charges": [0, -2], "transition_levels": [{"charges": "0/-2", "above_valence_band_eV": 2.18, "below_conduction_band_eV": 1.71}], "formation_energy_with_fermi_level_at_valence_band_top_eV": {"0": 0.47, "-1": 3.09, "-2": 4.82}, "formation_energy_with_fermi_level_in_mid_gap_eV": 0.47, "growth_for_these_energies": {"chemical_potentials_from_elements_at_0_K_eV": {"Te": -1.57, "W": -6.82}, "in_equilibrium_with": ["the phases into which the crystal would decompose, in its place", "solid WO₃ from the Materials Project", "solid Ag₁₃O₆Te (structure by analogy)", "solid AgTeO₃ from the Materials Project", "solid Ag₂WTe₄O₁₂ (structure by analogy)"]}, "capture_of_a_carrier": {"charge_before": -1, "captures": "electron", "zero_phonon_line_eV": 2.16, "relaxation_energy_eV": 1.18, "mean_phonon_energy_meV": 52, "huang_rhys_factor": null, "classical_barrier_to_nonradiative_capture_eV": 0.2, "emission_peak_if_radiative_eV": 0.97, "emission_width_at_300_K_eV": 0.67}}, "ground_state": {"method": "r²SCAN", "program": "our DFT code", "energy_above_hull_meV_per_atom": 10, "magnetic_order": "none"}, "notes_on_the_results": {"notes": ["Charges from +2 to −2 were calculated, in a supercell of 132 atoms whose images lie 11.7 Å apart. There, at one mean-value k-point, away from Γ, VASP relaxed 17 defect structures with PBEsol, and then, with r²SCAN, the best at each charge that the defect held. A relaxation stops, often at its first step in the second functional, once it is predicted to gain under 4 meV more in the first or 8 meV in the second, and that gain is counted. One that runs out of steps may have up to 50 meV left. The size correction (after Kumagai and Oba) uses a static permittivity of 17 to 28 by axis. Of two sites it is on the one that is lowest at a charge of 0, by 0.07 eV in PBEsol. Its other charges were started only there, and on another site its levels may differ.", "Aligned by the mean electrostatic potential, HSE06's valence-band top lies 0.78 eV below r²SCAN's, and its conduction-band bottom 0.37 eV above r²SCAN's, whose gap is 2.73 eV with the supercell's settings. These values leave out spin–orbit coupling, which narrows the ground state's gap by 0.11 eV. Unless it is said below, a deep level stays put while those edges move, so its depth changes by that edge's shift.", "The formation energies and levels are from single points in our DFT code with r²SCAN, at the same k-point, on the structures that VASP relaxed: the perfect cell's and the defect's at charges of 0, −1 and −2, and also as the trapped hole distorts it. The elements' energies are our DFT code's too, as the chemical potentials are. The structures, the spins, the orbitals that decide which states count and the relaxation that follows a capture are VASP's. So are r²SCAN's own gap and band edges above, and the energy by which the perfect crystal traps a carrier, which therefore compares only roughly with the energies here.", "The level (0/−2) takes more than one electron at once (negative U), and there the charge −1 lies 0.44 eV higher.", "At a charge of 0, it has 6 O at 1.86 to 2.09 Å, where W had 6 O at 1.78 to 2.21 Å. At a charge of −2, it has 5 O at 1.88 to 2.25 Å, where W had 6 O at 1.78 to 2.21 Å (of which 1 O is now 2.69 Å away), and one O atom has moved 0.7 Å away from the defect's site. At a charge of +1 the defect has the localised hole. It is shared by two Ag, which close from 2.87 to 2.75 Å and hold 48% and 23% of its orbital.", "By these energies the crystal can't form from O₂ at 1000 K and 1 bar (−1.10 eV for O), so, of the growths that its competing phases allow, the one that needs the least of that gas is taken, whether or not it is the best. These energies put the crystal 10 meV per atom above its competing phases of other formulas, which is within the functional's error, so it is taken as level with them, which narrows the chemical potentials' range or fixes them.", "At a charge of −1 the defect can capture an electron from the conduction-band bottom, which frees 2.16 eV. The atoms then move, by 6.6 amu^½ Å in mass-weighted distance, and give 1.18 eV to phonons, so the emission peaks at 0.97 eV. Of that relaxation, 0.27 eV is the correction for the cell's size, mostly for the ions' polarisation beyond it. The motion and its forces are only those within the cell. By the forces that set off that motion, the phonons' mean energy is 52 meV, and so the Huang–Rhys factor is 23. That makes the band 0.58 eV wide at half its height in the cold, and 0.67 eV at 300 K. The two states' parabolas cross 0.20 eV up, which is the classical barrier to capture without light. Any error in HSE06's gap passes into these energies. This capture is at the level (−1/−2), 1.73 eV above the valence-band top and 2.16 eV below the conduction-band bottom. That isn't among the levels above, since the state at a charge of −1 misses being stable by 0.44 eV where it comes nearest. In that state, with one unpaired electron and 75% of the atoms' spin on one Te and four O, it has 5 O at 1.88 to 2.26 Å, where W had 6 O at 1.78 to 2.21 Å (of which 1 O is now 2.48 Å away). Stiff modes rule the phonons' mean energy, and far softer ones the atoms' motion, so that Huang–Rhys factor can't be trusted. The electron is taken from its band's edge, though by this method it first traps itself in this crystal, by 0.75 eV, which would lower the zero-phonon line by as much. In our tests in GaN, this method's emission peaks were 0.15 to 0.9 eV too low.", "A hole traps itself beside it by 0.57 eV, and in the perfect crystal by 0.73 eV, both by VASP, so the defect hardly binds it, and the energy and levels at a charge of +1 aren't counted.", "These numbers aren't settled, and are only for information. With the Fermi level at the valence-band top, the formation energy came out at −0.08 eV at a charge of +1. A localised carrier's energy is from an orbital of the distorted cell without it, and moves with its band edge from r²SCAN to HSE06. Counted from the valence-band top, the runs put the level (+1/0) at 0.55 eV.", "With the Fermi level less than 1.48 eV below the conduction-band bottom its energy is below zero, so it would form until it had pushed the Fermi level back.", "The remaining notes are on the crystal's structure and ground state.", "The ground state's band edges weren't searched for again with spin–orbit coupling, so its gap with that may be too wide."]}, "run_times": {"this_property": ["Our DFT code, r²SCAN single point (66 atoms, 15 k-points): 19 s on 16 vCPUs (AMD EPYC).", "Our DFT code, HSE06 single point with band energies (66 atoms, 6 k-points, bands at 5 k-points): 8.6 min on 32 vCPUs (AMD EPYC).", "Our DFT code, r²SCAN single point with band energies (66 atoms, 25 k-points, bands at 4 k-points): 22 s on 16 vCPUs (AMD EPYC).", "Our DFT code, r²SCAN DFPT Γ-point phonons, permittivity and Born charges with their ground state (66 atoms, 25 k-points, further k-points of its own for the field's response): 34 min on 16 vCPUs (AMD EPYC).", "pydefect, finite-size charge corrections, 25 runs: 2 to 6 s each on 4 vCPUs (AMD EPYC), summing to 77 s.", "Our DFT code, r²SCAN single point, 5 runs (132 atoms, 1 k-point): from 58 s to 3.3 min on 4 vCPUs (Intel Xeon), summing to 14 min.", "Our DFT code, r²SCAN single point with band energies (66 atoms, 25 k-points, bands at 12 k-points): 2.6 min on 4 vCPUs (Intel Xeon).", "Its runs, timed or not, include those on the perfect crystal, and any on an element, but not those behind its hull of competing phases."]}}